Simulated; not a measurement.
{"formula": "Sr3SiO", "space_group": "Imma", "property": "shifts of the vibrations at Γ with pressure", "method": {"name": "harmonic modes at Γ, from force constants by displacements in r²SCAN+rVV10, in cells with 1% less and more volume, with the shape and atoms relaxed", "program": "The DFT code, with our own scripts for the modes and their slopes", "known_error": "In our tests on 14 insulators without moments, half of 62 measured slopes, all under 10 cm⁻¹ per GPa, were met within 0.4, and nine in ten within 1.1."}, "notes": ["A Grüneisen parameter is −d ln ν/d ln V, and a slope is that times the frequency over the bulk modulus, both at zero pressure and 0 K.", "Under 50 cm⁻¹ neither a Grüneisen parameter nor a slope counts as a value, since a small error in the forces can change them much.", "In our tests, two codes' Grüneisen parameters differed by up to 0.15 for lines above 170 cm⁻¹, and mostly by up to 0.4 for those from 90 to 150, and none under 90 was compared. For a line near 90 cm⁻¹ that pressure softens fast, they were −5.9 and −4.4.", "Polar modes are taken at their transverse frequencies.", "Wavevectors q are in the reciprocal axes of the conventional cell. After ≡ comes the shortest equivalent one.", "The remaining notes are on the crystal's structure and ground state.", "A measured crystal that otherwise matches it is reported with a distortion to a lower symmetry, which the calculated one lacks."], "caution": "Some of these results are doubtful; see the notes after them.", "structure": {"cell": {"a": 7.077, "b": 10.032, "c": 7.121}, "sites": [["Sr", "4e", 0, 0.25, 0.0594], ["Sr", "8g", 0.25, 0.5308, 0.25], ["Si", "4e", 0, 0.25, 0.504], ["O", "4a", 0, 0, 0]], "relaxed_in": "r²SCAN+rVV10", "starting_structure": "a guess, made by putting other elements into another crystal's structure, and relaxing or resizing it with learned potentials"}, "values": {"highest_mode_slope_cm-1_per_GPa": 11.1, "highest_mode_gruneisen_parameter": 1.62, "least_gruneisen_parameter_of_modes_from_50_cm-1": 0.2, "modes": [{"frequency_cm-1": 11, "symmetry": "B1g", "allowed_in": "Raman", "gruneisen_parameter": null, "slope_cm-1_per_GPa": null, "kinetic_energy_and_motion": "Sr 100%"}, {"frequency_cm-1": 24, "symmetry": "B2g", "allowed_in": "Raman", "gruneisen_parameter": null, "slope_cm-1_per_GPa": null, "kinetic_energy_and_motion": "Sr 100%"}, {"frequency_cm-1": 59, "symmetry": "Ag", "allowed_in": "Raman", "gruneisen_parameter": 0.3, "slope_cm-1_per_GPa": 0.3, "kinetic_energy_and_motion": "Sr 99%"}, {"frequency_cm-1": 72, "symmetry": "B3u", "allowed_in": "infrared", "gruneisen_parameter": 0.4, "slope_cm-1_per_GPa": 0.5, "kinetic_energy_and_motion": "Sr 98%"}, {"frequency_cm-1": 85, "symmetry": "Au", "allowed_in": "neither Raman nor infrared", "gruneisen_parameter": 0.2, "slope_cm-1_per_GPa": 0.4, "kinetic_energy_and_motion": "Sr 100%"}, {"frequency_cm-1": 96, "symmetry": "B1u", "allowed_in": "infrared", "gruneisen_parameter": 0.4, "slope_cm-1_per_GPa": 0.7, "kinetic_energy_and_motion": "Sr 98%"}, {"frequency_cm-1": 118, "symmetry": "B3g", "allowed_in": "Raman", "gruneisen_parameter": 2.7, "slope_cm-1_per_GPa": 6.0, "kinetic_energy_and_motion": "Sr 100%"}, {"frequency_cm-1": 119, "symmetry": "B1g", "allowed_in": "Raman", "gruneisen_parameter": 2.6, "slope_cm-1_per_GPa": 5.8, "kinetic_energy_and_motion": "Sr 100%"}, {"frequency_cm-1": 138, "symmetry": "B3u", "allowed_in": "infrared", "gruneisen_parameter": 2.2, "slope_cm-1_per_GPa": 5.8, "kinetic_energy_and_motion": "Si 76%, Sr 23%"}, {"frequency_cm-1": 140, "symmetry": "B2g", "allowed_in": "Raman", "gruneisen_parameter": 1.1, "slope_cm-1_per_GPa": 3.0, "kinetic_energy_and_motion": "Sr 98%"}, {"frequency_cm-1": 141, "symmetry": "B3g", "allowed_in": "Raman", "gruneisen_parameter": 0.8, "slope_cm-1_per_GPa": 2.0, "kinetic_energy_and_motion": "Sr 100%"}, {"frequency_cm-1": 149, "symmetry": "Ag", "allowed_in": "Raman", "gruneisen_parameter": 0.6, "slope_cm-1_per_GPa": 1.6, "kinetic_energy_and_motion": "Sr 97%"}, {"frequency_cm-1": 152, "symmetry": "B2u", "allowed_in": "infrared", "gruneisen_parameter": 1.9, "slope_cm-1_per_GPa": 5.6, "kinetic_energy_and_motion": "Si 84%, Sr 15%"}, {"frequency_cm-1": 169, "symmetry": "B3u", "allowed_in": "infrared", "gruneisen_parameter": 0.9, "slope_cm-1_per_GPa": 3.0, "kinetic_energy_and_motion": "Sr 89%"}, {"frequency_cm-1": 169, "symmetry": "B2u", "allowed_in": "infrared", "gruneisen_parameter": 1.0, "slope_cm-1_per_GPa": 3.3, "kinetic_energy_and_motion": "Sr 95%"}, {"frequency_cm-1": 174, "symmetry": "B1u", "allowed_in": "infrared", "gruneisen_parameter": 0.8, "slope_cm-1_per_GPa": 2.6, "kinetic_energy_and_motion": "Sr 89%"}, {"frequency_cm-1": 176, "symmetry": "B2g", "allowed_in": "Raman", "gruneisen_parameter": 1.2, "slope_cm-1_per_GPa": 4.0, "kinetic_energy_and_motion": "Si 98%"}, {"frequency_cm-1": 177, "symmetry": "B3g", "allowed_in": "Raman", "gruneisen_parameter": 1.4, "slope_cm-1_per_GPa": 4.7, "kinetic_energy_and_motion": "Si 100%"}, {"frequency_cm-1": 181, "symmetry": "B1u", "allowed_in": "infrared", "gruneisen_parameter": 1.47, "slope_cm-1_per_GPa": 5.0, "kinetic_energy_and_motion": "Si 77%, Sr 22%"}, {"frequency_cm-1": 204, "symmetry": "Ag", "allowed_in": "Raman", "gruneisen_parameter": 1.26, "slope_cm-1_per_GPa": 4.9, "kinetic_energy_and_motion": "Si 97%"}, {"frequency_cm-1": 231, "symmetry": "B3g", "allowed_in": "Raman", "gruneisen_parameter": 1.27, "slope_cm-1_per_GPa": 5.6, "kinetic_energy_and_motion": "Sr 100%"}, {"frequency_cm-1": 274, "symmetry": "B2u", "allowed_in": "infrared", "gruneisen_parameter": 2.2, "slope_cm-1_per_GPa": 11.5, "kinetic_energy_and_motion": "O 94%; stretches Sr–O"}, {"frequency_cm-1": 285, "symmetry": "B1u", "allowed_in": "infrared", "gruneisen_parameter": 1.98, "slope_cm-1_per_GPa": 10.7, "kinetic_energy_and_motion": "O 93%; stretches Sr–O"}, {"frequency_cm-1": 285, "symmetry": "B3u", "allowed_in": "infrared", "gruneisen_parameter": 1.88, "slope_cm-1_per_GPa": 10.1, "kinetic_energy_and_motion": "O 93%; stretches Sr–O"}, {"frequency_cm-1": 346, "symmetry": "B1u", "allowed_in": "infrared", "gruneisen_parameter": 1.87, "slope_cm-1_per_GPa": 12.2, "kinetic_energy_and_motion": "O 100%; stretches Sr–O"}, {"frequency_cm-1": 356, "symmetry": "Au", "allowed_in": "neither Raman nor infrared", "gruneisen_parameter": 1.59, "slope_cm-1_per_GPa": 10.7, "kinetic_energy_and_motion": "O 100%; stretches Sr–O"}, {"frequency_cm-1": 360, "symmetry": "B2u", "allowed_in": "infrared", "gruneisen_parameter": 1.62, "slope_cm-1_per_GPa": 11.1, "kinetic_energy_and_motion": "O 100%; stretches Sr–O"}], "bulk_modulus_GPa": 53, "percent_change_of_axes_for_1_percent_of_volume": {"a": 0.34, "b": 0.36, "c": 0.3}}, "ground_state": {"method": "r²SCAN+rVV10", "program": "dft", "energy_above_hull_meV_per_atom": 0, "magnetic_order": "none"}, "notes_on_the_results": {"notes": ["The lowest frequency is too near zero to tell whether the crystal would distort, since for such a vibration a real one under 20 cm⁻¹ can't be told from an imaginary one.", "Its harmonic spectrum, by frozen waves, has a mode of 25i cm⁻¹ at the zone-boundary point q = (0, 0, 1) ≡ (0, 1, 0), so the crystal may distort at 0 K, and all of this is for the undistorted structure.", "The remaining notes are on the crystal's structure and ground state.", "In r²SCAN+rVV10, a gap as narrow as this crystal's is often half the real one, or less."]}, "run_times": {"this_property": ["r²SCAN+rVV10 relaxation in a fixed cell, 6 runs (10 atoms, 144 k-points): from 5 s (1 step) to 11 s (4 steps) on 16 vCPUs (AMD EPYC), summing to 49 s.", "r²SCAN+rVV10 finite-difference Γ-point phonons with their ground state, 4 runs (10 atoms): from 79 s (144 k-points) to 4.1 min (576 k-points) on 16 vCPUs (AMD EPYC), summing to 12 min.", "Together these used 3.5 vCPU-hours."]}}